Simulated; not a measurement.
{"formula": "Ba3Bi2O8", "space_group": "R-3m", "property": "refractive index and optical absorption", "method": {"name": "r²SCAN by independent particles, moved to HSE06's gap, without excitons, local fields, phonons or spin–orbit coupling", "program": "dft", "known_error": "In our tests on 54 crystals with direct gaps over 1.2 eV, it missed the refractive index measured below the gap by 3% on average, while Abbe numbers were about a quarter too high, and absorption near the edge was often only half the measured."}, "notes": ["If p, d or f levels of Bi form a band edge, spin–orbit coupling mixes them, which can shrink the spread between polarisations.", "The onsets share the error of HSE06's gap. In our tests on 150 semiconductors to which it gave 1 to 4 eV, HSE06 missed the measured gap by 0.3 eV on average, and was up to about 1 eV too narrow in ionic ones.", "The remaining notes are on the crystal's structure and ground state.", "The gap in r²SCAN is typically 20 to 30% too narrow, by our tests."], "values": {"refractive_index_at_long_wavelengths": 2.0, "electronic_permittivity": 4.0, "refractive_index_at_589_nm": 2.09, "refractive_index_at_589_nm_by_polarisation": {"across c": 2.08, "along c": 2.12}, "birefringence_at_long_wavelengths": 0.038, "birefringence_at_589_nm": 0.042, "abbe_number": 12, "onset_of_direct_absorption_at_1_per_μm_eV": 2.98, "onset_above_band_gap_eV": 0.04, "onset_of_direct_absorption_at_10_per_μm_eV": 3.55, "direct_absorption_at_589_nm_per_μm": 0, "efficiency_of_an_ideal_solar_cell_0.5_μm_thick_by_direct_absorption_percent": 4.9}, "structure": {"cell": {"a": 6.215, "c": 21.662}, "sites": [["Ba", "3a", 0, 0, 0], ["Ba", "6c", 0, 0, 0.199], ["Bi", "6c", 0, 0, 0.406], ["O", "6c", 0, 0, 0.3144], ["O", "18h", 0.1579, 0.8421, 0.1024]], "relaxed_in": "r²SCAN", "starting_structure": "a calculated one from the Open Quantum Materials Database"}, "ground_state": {"method": "r²SCAN", "program": "dft", "energy_above_hull_meV_per_atom": 99, "magnetic_order": "none"}, "notes_on_the_results": {"notes": ["Every transition is moved up by 1.03 eV, which makes the least direct gap 2.93 eV, as in HSE06. That is also its band gap.", "The transition across r²SCAN's least direct gap, at Γ, is allowed: its Kane energy 2|p|²/m is 1.31 eV, as a mean over polarisations (0.00 across c and 3.9 along c). Another strong transition lies only 0.11 eV higher, and isn't counted.", "Some polarisation reaches 1 per μm at 2.93 eV, and at 3.05 eV all of them do, a spread of 0.11 eV. By axis, it is first reached at 3.05 eV across c and 2.93 eV along c.", "Up to 10 eV, the mean ε₂, smoothed, has peaks of 5.3 at 4.4 eV and 3.2 at 6.7 eV.", "Sunlight (AM1.5G) offers 2.2 mA/cm² above the band gap of 2.93 eV, of which a film 500 nm thick on a mirror, with no reflection at its front, absorbs 2.0. With only the radiative loss of a perfect absorber with that gap, a film's efficiency would be 4.9%."]}, "run_times": {"this_property": ["HSE06 single point with band energies (13 atoms, 50 k-points, bands at 2 k-points): 19 s on 16 vCPUs (AMD EPYC).", "r²SCAN single point with independent-particle optics, 2 runs (13 atoms, 108 k-points): 12 s (1 k-point for the optics, 36 empty bands) and 10 min (63 empty bands) on 4 vCPUs (AMD EPYC).", "Together these used 48 vCPU-minutes."]}}